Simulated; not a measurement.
{"formula": "AgAsSe2", "space_group": "R-3m", "property": "relaxed structure and ground state", "method": {"name": "BLYP", "program": "dft", "in_general": "The crystal is relaxed with density functional theory in a plane-wave PAW code, using BLYP, a GGA functional, with spin. DFT starts from a learned potential's guess (PET-MAD or PET-OMat) where that lies near the starting structure, and from the starting structure too where the guess goes far. A few collinear magnetic orders are tried wherever a moment survives, and the relaxation keeps the starting symmetry unless such an order lowers it. All this is at 0 K, for perfectly ordered crystals, without zero-point energy, spin–orbit coupling, a Hubbard U or long-range dispersion forces."}, "values": {"volume_Å3_per_atom": 23.68, "density_g_per_cm3": 5.97, "formation_energy_eV_per_atom": -0.006, "band_gap_eV": 0.0, "magnetic_order": "none"}, "structure": {"cell": {"a": 4.02, "c": 20.3}, "sites": [["Ag", "3a", 0, 0, 0], ["As", "3b", 0, 0, 0.5], ["Se", "6c", 0, 0, 0.2449]], "relaxed_in": "BLYP", "starting_structure": "a measured one from the Crystallography Open Database", "before_relaxation": {"space_group": "R-3m", "cell": {"a": 3.915, "c": 20.376}, "sites": [["Ag", "3a", 0, 0, 0], ["As", "3b", 0, 0, 0.5], ["Se", "6c", 0, 0, 0.24]]}}, "measured": ["Measured at an unlisted temperature: a = 3.915 Å and c = 20.376 Å (Izvestiya Vysshikh Uchebnykh Zavedenii, Khimiya i Khimicheskaya Tekhnologiya 28, 7, 1985; COD 1509200). The relaxed volume is 5.0% larger. In the measured cell, the relaxed fractional coordinates put every atom within 0.10 Å of its measured place."], "notes_on_the_results": {"notes": ["Relaxed AgAsSe₂: space group R-3m, 4 atoms in the primitive cell, 23.68 Å³ per atom, 5.97 g/cm³", "Neighbours: Ag has 6 Se at 2.93 Å [AgSe₆ octahedron, angles 86 to 94°]. As has 6 Se at 2.81 Å [AsSe₆ octahedron]. Se has 3 As at 2.81 Å and 3 Ag at 2.93 Å.", "Formation energy: −0.006 eV per atom, from fcc Ag (space group Fm-3m), grey As (space group R-3m) and trigonal Se (space group P3_121).", "Magnetism: no moments. No lower state came from starting with parallel spins.", "Band gap (BLYP): none, or under 0.05 eV, as the valence and conduction bands touch or nearly do. The density of states at the Fermi level, averaged over about 0.1 eV, is 0.03 per eV per atom."]}, "run_times": {"this_calculation": ["BLYP single point, 4 runs (4 atoms): from 2 s (392 k-points, light settings) to 6 s (392 k-points, spin-polarised, light settings) on 4 vCPUs, summing to 18 s.", "BLYP relaxation (4 atoms, 500 k-points, 6 steps): 21 s on 4 vCPUs (Intel Xeon).", "BLYP relaxation (4 atoms, 2,704 k-points, 4 steps): 14 s on 16 vCPUs (AMD EPYC).", "BLYP single point with band energies, 4 runs (4 atoms, 500 k-points): from 5 s (bands at 26 k-points) to 35 s (bands at 838 k-points) on 4 vCPUs, summing to 51 s.", "Together these used 9.7 vCPU-minutes."]}}